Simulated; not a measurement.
{"formula": "C2H8Br2N2Zn", "space_group": "Ima2", "property": "spin–orbit splittings at the band edges", "method": {"name": "r²SCAN with spin–orbit coupling", "program": "dft", "known_error": "In our tests on 11 semiconductors with no atom heavier than tellurium, r²SCAN's split-off energies were typically 5% under the measured ones (in Carrier and Wei, arXiv:cond-mat/0403409), while its gaps are usually too narrow, and its spin splittings have had only one test against measurement (Sakano et al., arXiv:1205.3005)."}, "notes": ["The bands, and so the gap, were made self-consistent with spin–orbit coupling, with no atom moved.", "Coordinates of k are in the reciprocal axes of the conventional cell.", "The remaining notes are on the crystal's structure and ground state.", "The gap in r²SCAN+rVV10 is typically 20 to 30% too narrow, by our tests."], "values": {"r²SCAN_gap_without_the_coupling_eV": 4.78, "r²SCAN_gap_with_the_coupling_eV": 4.73, "valence_top_at": "near k = (0.06, 0.12, 0.01)", "conduction_bottom_at": "near k = (0.01, 0.27, 0.01)", "valence_spin_splitting_meV": 28, "valence_spin_splitting_coefficient_α_eV_Å": 0.16, "conduction_spin_splitting_meV": 3}, "structure": {"cell": {"a": 19.025, "b": 7.13, "c": 9.848}, "sites": [["N", "8c", 0.0787, 0.1131, 0], ["N", "8c", 0.1678, 0.5864, 0.0394], ["H", "8c", 0.0438, 0.1081, 0.4896], ["H", "8c", 0.0663, 0.0953, 0.1001], ["H", "8c", 0.1077, 0.169, 0.3681], ["H", "8c", 0.1244, 0.0406, 0.9834], ["H", "8c", 0.1244, 0.6662, 0.0583], ["H", "8c", 0.1347, 0.1232, 0.6731], ["H", "8c", 0.1803, 0.6023, 0.939], ["H", "8c", 0.1974, 0.1965, 0.5535], ["Zn", "4a", 0, 0, 0.8855], ["Zn", "4b", 0.25, 0.68, 0.1544], ["C", "8c", 0.0926, 0.1854, 0.4745], ["C", "8c", 0.1502, 0.1117, 0.5665], ["Br", "4b", 0.25, -0.0048, 0.8642], ["Br", "4b", 0.25, 0.5027, 0.7292], ["Br", "8c", 0.046, 0.753, 0.2526]], "relaxed_in": "r²SCAN+rVV10", "starting_structure": "a measured one from the Crystallography Open Database"}, "ground_state": {"method": "r²SCAN+rVV10", "program": "dft", "energy_above_hull_meV_per_atom": 73, "magnetic_order": "none"}, "notes_on_the_results": {"notes": ["Without the coupling, neither edge is a threefold level that lies clear of the other bands, so no split-off energy is given.", "Spins at the valence edge: the band's two branches lie 28 meV apart. The edge lies 0.112 Å⁻¹ from Γ, where time reversal makes them meet, and 13 meV higher than the band there. Near Γ they part by 2αk, with a linear coefficient α of 0.16 eV Å along [0 1 0] and next to nothing across it. The spins keep mostly to one axis, along [1 0 0]. Their component along it makes up 100% of their squared length, with each direction of k weighted by its splitting squared. Rashba's pattern makes up 46% of the spins' squared length, with the same weights.", "Spins at the conduction edge: the band's two branches lie 3.1 meV apart. The edge is a valley away from the k-points at which time reversal makes them meet, so it has no linear coefficient."]}, "run_times": {"this_property": ["r²SCAN single point (60 atoms, 16 k-points): 26 s on 4 vCPUs (AMD EPYC).", "r²SCAN single point (60 atoms, 72 k-points): 20 s on 16 vCPUs (AMD EPYC).", "r²SCAN single point with band energies, 3 runs (60 atoms, 16 k-points): from 18 s (bands at 10 k-points) to 28 s (bands at 33 k-points) on 16 vCPUs (AMD EPYC), summing to 70 s.", "r²SCAN+SOC single point with band energies (60 atoms, 16 k-points, with a search for the band edges over many further k-points): 2.2 min on 16 vCPUs (AMD EPYC).", "Together these used 60 vCPU-minutes."]}}